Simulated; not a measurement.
{"formula": "Ce2Th3O9", "space_group": "I-4m2", "property": "magnetic ground state among collinear orders", "method": {"name": "r²SCAN+U (U = 1 eV on Ce)", "program": "dft", "known_error": "On oxides and halides of Ce and uranium we have tested it on only two measured magnets, which are too few to give its error."}, "notes": ["The moments are spins alone, and a site's is that within a sphere whose radius is about 0.4 of its atom's shortest bond.", "The values with spin–orbit coupling rest on a further run, with no atom moved and the spins started along c. All the others leave it out. A small change in Ce's spin doesn't show that the coupling matters little.", "In our tests on UO₂, CeO₂ and CeF₃, the gap in r²SCAN+U was about 1 to 3 eV too narrow (against the measured gaps in Chen and Kaltsoyannis, J. Phys. Chem. C 126, 11426, 2022; Lukens et al., Chemical Science, 2023; and Itoh et al., Journal of Luminescence, 2009)."], "caution": "Some of these results are doubtful; see the notes after them.", "values": {"magnetic_order": "ferromagnetic", "kind_of_order_is_decided_in_this_method": false, "net_moment_μB_per_formula_unit": 2.0, "magnetisation_T": 0.11, "site_moments_μB": {"Ce": 0.88}, "with_spin_orbit": {"sizes_of_spin_moments_μB": {"Ce": 0.87}, "net_spin_moment_μB_per_formula_unit": 1.98}, "without_it_on_the_same_k_points": {"sizes_of_spin_moments_μB": {"Ce": 0.88}, "net_spin_moment_μB_per_formula_unit": 2.0}, "list_of_orders": [{"order": "parallel spins", "energy_meV_per_magnetic_atom": 0}, {"order": "spins opposed in none of the Ce–Ce pairs at 3.96 Å, none at 4.17 Å and all at 10.97 Å", "energy_meV_per_magnetic_atom": 0.1}, {"order": "spins opposed in none of the Ce–Ce pairs at 3.96 Å, all at 4.17 Å and none at 10.97 Å", "energy_meV_per_magnetic_atom": 1.0}, {"order": "spins opposed in none of the Ce–Ce pairs at 3.96 Å, all at 4.17 Å and all at 10.97 Å", "energy_meV_per_magnetic_atom": 1.2}, {"order": "spins opposed in all of the Ce–Ce pairs at 3.96 Å, half at 4.17 Å and all at 10.97 Å", "energy_meV_per_magnetic_atom": 1.7}]}, "structure": {"cell": {"a": 3.965, "c": 28.11}, "sites": [["Ce", "4e", 0, 0, 0.1951], ["Th", "2a", 0, 0, 0], ["Th", "4e", 0, 0, 0.4002], ["O", "2c", 0, 0.5, 0.25], ["O", "4f", 0, 0.5, 0.0469], ["O", "4f", 0, 0.5, 0.1449], ["O", "4f", 0, 0.5, 0.5529], ["O", "4f", 0, 0.5, 0.6548]], "relaxed_in": "r²SCAN+U (U = 1 eV on Ce)", "starting_structure": "a calculated one from the Alexandria database"}, "ground_state": {"method": "r²SCAN+U", "program": "dft", "energy_above_hull_meV_per_atom": 45}, "notes_on_the_results": {"notes": ["By their coarse meshes of k-points, the list's energies can be several meV off.", "The magnetic order is undecided, since the lowest states are too close to rank with confidence. One of them has opposed spins and no net moment, and the values are for another.", "This is the lowest state found from nine collinear starts. The list's distances and energies, per Ce, are from rougher runs with fewer k-points, on the structure relaxed from parallel spins. With the full k-points, and relaxed only where that promised a gain, the best other state lies within 0.1 meV per Ce of it. In the rougher runs, an opposed order at +1.2 meV per Ce has a gap in r²SCAN+U that is 0.14 eV wider than parallel spins'. The list leaves out further states, from +1.8 up.", "The electrons with a U may settle in several states, and this is the lowest that a search found in this cell. The orbitals with a U have less symmetry than the starting structure, and the atoms were free to follow. The moment on Ce is the spin alone, without the orbital moment, which opposes the spin and is usually larger. A run that starts from free atoms' orbitals, with high parallel spins, ends instead in another insulating state. That lies 5 meV per atom above the lowest state that a search of the orbitals finds, with both on a starting guess that a learned potential had relaxed and DFT hadn't."]}}